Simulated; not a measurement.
{"formula": "Cs3NaIn2Br6", "space_group": "C2/m", "property": "orbital make-up of the electronic states", "method": {"name": "r²SCAN+rVV10, with Löwdin's projections of the states", "program": "our DFT code", "known_error": "In our tests on 61 crystals, our DFT code and VASP agreed within 0.05 eV on a centre and 1 point on a share nine times in ten, but another choice of orbitals often changes a share by 10 to 60% of itself, and typically moves a centre by 0.1 eV, or by 0.3 for an early metal's d and 0.7 for a metal's p."}, "notes": ["Our DFT code projects the states on free atoms' orbitals, made orthogonal by Löwdin's method, and our own script averages over energy, so counts and shares are approximate.", "A shell's centre is the mean energy of the middle 80% of its filled states, over all its element's atoms, and its marks are the means around their 10% and 90% points. Its count includes its share of the bonds, so a formally empty shell has one too.", "Energies are from the valence-band top, and states are counted down to −17 eV. A shell may have gaps between its marks, so its centre is a mean and needn't be a level. Weight in a distant band can pull a mark far out, and the centre too.", "The shares of the highest filled and the lowest empty state are means over any states that are degenerate with them. Those within 0.3 eV can differ, since a flatter band nearby can outweigh that state.", "The rest of the states lies in shells that aren't named, such as most elements' outer s, or in no orbital, as between the atoms. Most metals' empty p shells aren't projected on, so their neighbours' counts and shares take in part of that weight.", "The empty d shell of Cs isn't projected on, so the other atoms' shares take in part of that weight.", "These states are calculated without spin–orbit coupling, which would split Br 4p, Cs 5p and In 5p.", "The remaining notes are on the crystal's structure and ground state.", "The gap of a halide in r²SCAN+rVV10 is typically 25 to 35% too narrow, by our tests."], "structure": {"cell": {"a": 8.365, "b": 14.321, "c": 8.236, "beta": 109.46}, "sites": [["Cs", "2a", 0, 0, 0], ["Cs", "4g", 0, 0.3231, 0], ["Na", "2d", 0, 0.5, 0.5], ["In", "4h", 0, 0.1637, 0.5], ["Br", "4i", 0.2618, 0, 0.7229], ["Br", "8j", 0.2244, 0.3438, 0.7079]], "relaxed_in": "r²SCAN+rVV10", "starting_structure": "a calculated one from the Alexandria database"}, "values": {"filled_shells": {"Cs 5p": {"electrons_per_atom": 6.0, "centre_eV": -7.9, "lower_mark_eV": -8.1, "upper_mark_eV": -7.8}, "In 5s": {"electrons_per_atom": 1.9, "centre_eV": -2.34, "lower_mark_eV": -4.0, "upper_mark_eV": -0.1}, "In 5p": {"electrons_per_atom": 0.8, "centre_eV": null, "lower_mark_eV": null, "upper_mark_eV": -2.0}, "Br 4p": {"electrons_per_atom": 5.6, "centre_eV": -2.03, "lower_mark_eV": -3.0, "upper_mark_eV": -1.3}}, "shares_within_0.3_eV_of_the_valence_band_top_percent": {"Br 4p": 53, "In 5s": 43, "the rest": 3}, "shares_within_0.3_eV_of_the_conduction_band_bottom_percent": {"In 5p": 65, "Br 4p": 7, "the rest": 28}, "shares_of_the_highest_filled_state_percent": {"Br 4p": 54, "In 5s": 44, "the rest": 2}, "shares_of_the_lowest_empty_state_percent": {"In 5p": 61, "Br 4p": 6, "the rest": 33}}, "ground_state": {"method": "r²SCAN+rVV10", "program": "our DFT code", "energy_above_hull_meV_per_atom": 85, "magnetic_order": "none"}, "notes_on_the_results": {"notes": ["Part of In 5p lies far down, among the s bands, which pull its lower mark down to −14.2 eV, and can pull its centre too, which comes out at −3.96 eV, so neither is given as a value.", "The highest energy at which Cs 5p holds most of the states is −7.74 eV, and the next band begins 3.65 eV above that."]}, "run_times": {"this_property": ["Our DFT code, r²SCAN+rVV10 single point with density of states (12 atoms, 4×4×4 k-mesh, 448-point k-mesh for the density of states): 56 s on 16 vCPUs (Intel Xeon)."]}}